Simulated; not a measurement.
{"series": "Ions by the loss of Cl from TiFₙCl, in the gas", "what_changes": "the number of F ligands, n", "about": "These values are gathered from the members' own records, and the series may have further members that aren't given here. A pair of members is compared in the methods that have both. The methods disagree on it if two put it in opposite orders, each by more than any stated margin, and it's otherwise too close to tell if one is within that margin. Signs are counted likewise. A percentage is null where the mean size is within the margin. Agreement between methods doesn't show that they're right.", "quantities": [{"quantity": "the threshold at 0 K of dissociative attachment, with the electron on what is lost, in eV", "methods_and_checks": ["A threshold is the least energy that an electron has to bring for the parts at rest, with no barrier or resonance calculated, and a negative one means that the step gives out energy. Single points in PySCF, in a triple-zeta basis with diffuse functions (quadruple zeta for CCSD(T)), on ωB97X-D3(BJ) structures, with a shared spin–orbit shift and, unless the value is vertical, zero-point energy. A member may never have been made. Each ion has the lowest form that any start reached. Other isomers weren't searched for, and may lie lower. Thresholds of attachment aren't checked against measurements."], "members": [{"member": "e⁻ + TiCl → Ti + Cl⁻", "note": "The methods disagree on the spin of Ti: the quintet is lower in r²SCAN-D4, by up to 0.37 eV. The relaxed Ti is taken as the triplet in every method.", "ωB97M-V": 0.75, "PBE0-D3(BJ)": 1.18, "r²SCAN-D4": 1.58, "B2GP-PLYP-D3(BJ)": 0.77, "CCSD(T)": 0.7}, {"member": "e⁻ + TiFCl → TiF + Cl⁻", "ωB97M-V": 1.38, "PBE0-D3(BJ)": 1.37, "r²SCAN-D4": 1.41, "B2GP-PLYP-D3(BJ)": 1.49, "CCSD(T)": 1.56}, {"member": "e⁻ + TiF2Cl → TiF2 + Cl⁻", "ωB97M-V": 1.17, "PBE0-D3(BJ)": 1.23, "r²SCAN-D4": 1.35, "B2GP-PLYP-D3(BJ)": 1.25, "CCSD(T)": 1.36}, {"member": "e⁻ + TiF3Cl → TiF3 + Cl⁻", "ωB97M-V": 0.31, "PBE0-D3(BJ)": 0.49, "r²SCAN-D4": 0.81, "B2GP-PLYP-D3(BJ)": 0.55, "CCSD(T)": 0.55}], "agreement": {"margin": 0.05, "all methods": {"on_each_member's_sign": {"agree": 4, "disagree": 0}, "on_each_pair's_order": {"agree": 4, "disagree": 2}}, "PBE0-D3(BJ) against ωB97M-V": {"on_each_member's_sign": {"agree": 4, "disagree": 0}, "on_each_pair's_order": {"agree": 5, "disagree": 0, "too_close_to_tell": 1}, "mean_difference": 0.165, "mean_absolute_difference_as_percent_of_the_mean_size": 18.8, "mean_absolute_difference_in_changes_between_members_as_percent_of_their_mean_size": 39.7}, "r²SCAN-D4 against ωB97M-V": {"on_each_member's_sign": {"agree": 4, "disagree": 0}, "on_each_pair's_order": {"agree": 4, "disagree": 2}, "mean_difference": 0.385, "mean_absolute_difference_as_percent_of_the_mean_size": 42.7, "mean_absolute_difference_in_changes_between_members_as_percent_of_their_mean_size": 74.9}, "B2GP-PLYP-D3(BJ) against ωB97M-V": {"on_each_member's_sign": {"agree": 4, "disagree": 0}, "on_each_pair's_order": {"agree": 6, "disagree": 0}, "mean_difference": 0.113, "mean_absolute_difference_as_percent_of_the_mean_size": 12.5, "mean_absolute_difference_in_changes_between_members_as_percent_of_their_mean_size": 19.0}, "CCSD(T) against ωB97M-V": {"on_each_member's_sign": {"agree": 4, "disagree": 0}, "on_each_pair's_order": {"agree": 6, "disagree": 0}, "mean_difference": 0.14, "mean_absolute_difference_as_percent_of_the_mean_size": 18.3, "mean_absolute_difference_in_changes_between_members_as_percent_of_their_mean_size": 24.2}}}, {"quantity": "the threshold at 0 K of dissociative ionisation, in eV", "methods_and_checks": ["A threshold is the least energy that an electron has to bring for the parts at rest, with no barrier or resonance calculated, and a negative one means that the step gives out energy. Single points in PySCF, in a triple-zeta basis with diffuse functions (quadruple zeta for CCSD(T)), on ωB97X-D3(BJ) structures, with a shared spin–orbit shift and, unless the value is vertical, zero-point energy. A member may never have been made. Each ion has the lowest form that any start reached. Other isomers weren't searched for, and may lie lower. The check that follows covers only the members that are marked as within it. On 16 measured thresholds of dissociative ionisation (of halomethanes, three hydrides and three carbonyls), ωB97M-V is off by a mean of 0.25 eV (2.1%), which passes the limit of 3% that was set beforehand, as do its trends."], "members": [{"member": "e⁻ + TiCl → Ti⁺ + Cl + 2 e⁻", "note": "ωB97M-V is 0.38 eV from CCSD(T) for this value, so the main value is unsure.", "ωB97M-V": 10.93, "PBE0-D3(BJ)": 11.12, "r²SCAN-D4": 11.27, "B2GP-PLYP-D3(BJ)": 11.09, "CCSD(T)": 11.31}, {"member": "e⁻ + TiFCl → TiF⁺ + Cl + 2 e⁻", "ωB97M-V": 11.79, "PBE0-D3(BJ)": 11.89, "r²SCAN-D4": 12.12, "B2GP-PLYP-D3(BJ)": 11.89, "CCSD(T)": 12.0}, {"member": "e⁻ + TiF2Cl → TiF2⁺ + Cl + 2 e⁻", "ωB97M-V": 12.6, "PBE0-D3(BJ)": 12.65, "r²SCAN-D4": 12.79, "B2GP-PLYP-D3(BJ)": 12.65, "CCSD(T)": 12.76}, {"member": "e⁻ + TiF3Cl → TiF3⁺ + Cl + 2 e⁻", "ωB97M-V": 13.37, "PBE0-D3(BJ)": 13.38, "r²SCAN-D4": 13.43, "B2GP-PLYP-D3(BJ)": 13.42, "CCSD(T)": 13.47}], "agreement": {"margin": 0.05, "all methods": {"on_each_member's_sign": {"agree": 4, "disagree": 0}, "on_each_pair's_order": {"agree": 6, "disagree": 0}}, "PBE0-D3(BJ) against ωB97M-V": {"on_each_member's_sign": {"agree": 4, "disagree": 0}, "on_each_pair's_order": {"agree": 6, "disagree": 0}, "mean_difference": 0.0875, "mean_absolute_difference_as_percent_of_the_mean_size": 0.7, "mean_absolute_difference_in_changes_between_members_as_percent_of_their_mean_size": 7.3}, "r²SCAN-D4 against ωB97M-V": {"on_each_member's_sign": {"agree": 4, "disagree": 0}, "on_each_pair's_order": {"agree": 6, "disagree": 0}, "mean_difference": 0.23, "mean_absolute_difference_as_percent_of_the_mean_size": 1.9, "mean_absolute_difference_in_changes_between_members_as_percent_of_their_mean_size": 12.1}, "B2GP-PLYP-D3(BJ) against ωB97M-V": {"on_each_member's_sign": {"agree": 4, "disagree": 0}, "on_each_pair's_order": {"agree": 6, "disagree": 0}, "mean_difference": 0.09, "mean_absolute_difference_as_percent_of_the_mean_size": 0.7, "mean_absolute_difference_in_changes_between_members_as_percent_of_their_mean_size": 4.7}, "CCSD(T) against ωB97M-V": {"on_each_member's_sign": {"agree": 4, "disagree": 0}, "on_each_pair's_order": {"agree": 6, "disagree": 0}, "mean_difference": 0.213, "mean_absolute_difference_as_percent_of_the_mean_size": 1.7, "mean_absolute_difference_in_changes_between_members_as_percent_of_their_mean_size": 10.9}}}, {"quantity": "the threshold at 0 K of dissociative attachment, with the electron on what remains, in eV", "methods_and_checks": ["A threshold is the least energy that an electron has to bring for the parts at rest, with no barrier or resonance calculated, and a negative one means that the step gives out energy. Single points in PySCF, in a triple-zeta basis with diffuse functions (quadruple zeta for CCSD(T)), on ωB97X-D3(BJ) structures, with a shared spin–orbit shift and, unless the value is vertical, zero-point energy. A member may never have been made. Each ion has the lowest form that any start reached. Other isomers weren't searched for, and may lie lower. Thresholds of attachment aren't checked against measurements."], "members": [{"member": "e⁻ + TiCl → Ti⁻ + Cl", "ωB97M-V": 4.27, "PBE0-D3(BJ)": 4.32, "r²SCAN-D4": 4.32, "B2GP-PLYP-D3(BJ)": 4.39, "CCSD(T)": 4.33}, {"member": "e⁻ + TiFCl → TiF⁻ + Cl", "ωB97M-V": 4.0, "PBE0-D3(BJ)": 4.08, "r²SCAN-D4": 4.26, "B2GP-PLYP-D3(BJ)": 4.08, "CCSD(T)": 3.99}, {"member": "e⁻ + TiF2Cl → TiF2⁻ + Cl", "ωB97M-V": 3.68, "PBE0-D3(BJ)": 3.91, "r²SCAN-D4": 4.09, "B2GP-PLYP-D3(BJ)": 3.78, "CCSD(T)": 3.78}, {"member": "e⁻ + TiF3Cl → TiF3⁻ + Cl", "note": "In the reference determinant of CCSD(T), TiF3⁻ is a mixture of spins (⟨S²⟩ is 0.57, against 0.00 for a pure singlet), which makes CCSD(T) less sure.", "ωB97M-V": 2.83, "PBE0-D3(BJ)": 3.12, "r²SCAN-D4": 3.52, "B2GP-PLYP-D3(BJ)": 3.14, "CCSD(T)": 3.09}], "agreement": {"margin": 0.05, "all methods": {"on_each_member's_sign": {"agree": 4, "disagree": 0}, "on_each_pair's_order": {"agree": 6, "disagree": 0}}, "PBE0-D3(BJ) against ωB97M-V": {"on_each_member's_sign": {"agree": 4, "disagree": 0}, "on_each_pair's_order": {"agree": 6, "disagree": 0}, "mean_difference": 0.163, "mean_absolute_difference_as_percent_of_the_mean_size": 4.4, "mean_absolute_difference_in_changes_between_members_as_percent_of_their_mean_size": 18.7}, "r²SCAN-D4 against ωB97M-V": {"on_each_member's_sign": {"agree": 4, "disagree": 0}, "on_each_pair's_order": {"agree": 6, "disagree": 0}, "mean_difference": 0.353, "mean_absolute_difference_as_percent_of_the_mean_size": 9.5, "mean_absolute_difference_in_changes_between_members_as_percent_of_their_mean_size": 44.6}, "B2GP-PLYP-D3(BJ) against ωB97M-V": {"on_each_member's_sign": {"agree": 4, "disagree": 0}, "on_each_pair's_order": {"agree": 6, "disagree": 0}, "mean_difference": 0.152, "mean_absolute_difference_as_percent_of_the_mean_size": 4.1, "mean_absolute_difference_in_changes_between_members_as_percent_of_their_mean_size": 15.3}, "CCSD(T) against ωB97M-V": {"on_each_member's_sign": {"agree": 4, "disagree": 0}, "on_each_pair's_order": {"agree": 6, "disagree": 0}, "mean_difference": 0.103, "mean_absolute_difference_as_percent_of_the_mean_size": 2.9, "mean_absolute_difference_in_changes_between_members_as_percent_of_their_mean_size": 18.3}}}]}